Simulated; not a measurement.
{"formula": "IrI4", "space_group": "C2/m", "property": "Mössbauer parameters", "of": {"nucleus": "193Ir"}, "method": {"name": "r²SCAN+rVV10", "program": "dft", "known_error": "These runs use's own PAW data, which differ from the ground state's."}, "notes": ["Spin–orbit coupling is left out, which can move the gradients at and beside Ir and I. In our tests it moved some heavy elements' by next to nothing, and Bi's in Bi₂Se₃ by over half.", "The remaining notes are on the crystal's structure and ground state.", "In our tests on compounds of Rh, Ir, Pd, Pt or Au with oxygen or a halogen, the gap in r²SCAN+rVV10 was typically 30 to 50% narrower than HSE06's, which may itself be too wide.", "With spin–orbit coupling a gap in r²SCAN+rVV10 is usually too narrow, so it needn't be nearer the real one than the gap without."], "structure": {"cell": {"a": 6.776, "b": 11.913, "c": 11.243, "beta": 105.22}, "sites": [["Ir", "4g", 0, 0.1658, 0], ["I", "4i", 0.0802, 0, 0.3983], ["I", "4i", 0.2196, 0, 0.1325], ["I", "8j", 0.2375, 0.3197, 0.1401]], "relaxed_in": "r²SCAN+rVV10", "starting_structure": "a calculated one from the Alexandria database"}, "values": {"sites": {"Ir": {"isomer_shift_mm_per_s": -1.44, "quadrupole_splitting_mm_per_s": 0.68, "Vzz_1e21_V_per_m2": 4.24, "asymmetry": 0.53, "Vzz_axis": "at 61° to its shortest bond (to I)"}}}, "ground_state": {"method": "r²SCAN+rVV10", "program": "dft", "energy_above_hull_meV_per_atom": 55, "magnetic_order": "none"}, "notes_on_the_results": {"notes": ["The parameters are for atoms at rest. Velocities are for the γ ray of 73 keV. The splitting has the sign of eQVzz, for the ground level's tabulated quadrupole moment Q of +751 mb (Stone, IAEA, INDC(NDS)-0833, 2021).", "By Löwdin's projections in the DFT code, Ir's d orbitals hold 8.04 electrons, and dxy + dx²−y² − (dxz + dyz)/2 − dz² is +0.01, with z along the axis of Vzz. These counts move charge from anions to cations, so they compare only between sites with like neighbours, and to about 0.03 electron. A positive imbalance makes Vzz more positive, but uneven p orbitals, which aren't counted, often outweigh it.", "The isomer shift is against Ir metal, from the density at the nucleus by a straight line that is fitted to the measured shifts of 7 sites. So few sites make the known error itself unsure, and five of them are complex ions, which we calculated in salts of our own choice."]}, "run_times": {"this_property": ["r²SCAN+rVV10 single point with electric field gradients (10 atoms, 96 k-points): 50 s on 4 vCPUs (Intel Xeon).", "r²SCAN+rVV10 single point (10 atoms, 96 k-points): 12 s on 16 vCPUs (AMD EPYC).", "Together these used 6.5 vCPU-minutes."]}}